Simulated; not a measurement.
{"series": "CHCHCC* → C2H2* + C2*, on the clean faces of conductors", "what_changes": "the face", "about": "These values are gathered from the members' own records, and the series may have further members that aren't given here. A pair of members is compared in the methods that have both. The methods disagree on it if two put it in opposite orders, each by more than any stated margin, and it's otherwise too close to tell if one is within that margin. Signs are counted likewise. A percentage is null where the mean size is within the margin. Agreement between methods doesn't show that they're right.", "quantities": [{"quantity": "the reaction's energy, in eV", "methods_and_checks": ["Plane-wave PAW DFT. rev-vdW-DF2 made the structures and vibrations, from starts that learned potentials proposed, and r²SCAN+rVV10, optB88-vdW and RPBE are single points on those structures. optB88-vdW is close kin to rev-vdW-DF2, so their agreement shows little, and RPBE has no dispersion, so it binds large fragments too weakly. A star marks what is adsorbed. Each fragment is alone in its cell on a clean face, where a film that grows is crowded and rough. Energies are electronic, with no zero-point energy unless they say so. Against 9 binding energies of H, O and small molecules on Ru, Rh and Ir, derived from measurements, the mean absolute error was 0.33 eV (29% of the mean size) in rev-vdW-DF2, 0.49 (43%) in r²SCAN+rVV10, 0.33 (29%) in optB88-vdW and 0.29 (25%) in RPBE. In rev-vdW-DF2, all of them were too strong. RPBE's error is mostly that of NH₃ and two alkanes, which it binds too weakly or not at all. In rev-vdW-DF2, 7 differences between them of over 0.2 eV (0.61 on average) were 25% off, and 100% had the right sign. So rev-vdW-DF2 missed our pass mark (0.2 eV and 25%, with differences under 50% off and 85% right in sign). Trends between faces are barely tested. No measured case had a halogen, a precursor or a large ligand, or was on Mo or a compound."], "members": [{"member": "C54-TiSi₂(131)", "rev-vdW-DF2": 0.08, "r²SCAN+rVV10": -0.08, "optB88-vdW": 0.08, "RPBE": 0.06}, {"member": "CoSi₂(110)", "rev-vdW-DF2": 0.22, "r²SCAN+rVV10": -0.05, "optB88-vdW": 0.16, "RPBE": 0.19}, {"member": "CoSi₂(111)", "rev-vdW-DF2": 0.13, "r²SCAN+rVV10": 0.02, "optB88-vdW": 0.11, "RPBE": 0.17}, {"member": "IrAl(110)", "rev-vdW-DF2": -0.18, "r²SCAN+rVV10": -0.38, "optB88-vdW": -0.17, "RPBE": -0.06}, {"member": "Mo(110)", "rev-vdW-DF2": -1.1, "r²SCAN+rVV10": -1.25, "optB88-vdW": -1.1, "RPBE": -1.1}, {"member": "Mo(111)", "rev-vdW-DF2": -0.66, "r²SCAN+rVV10": -0.75, "optB88-vdW": -0.54, "RPBE": -0.45}, {"member": "Mo(321)", "rev-vdW-DF2": -0.56, "r²SCAN+rVV10": -0.71, "optB88-vdW": -0.56, "RPBE": -0.61}, {"member": "Ni₂Al₃(10-11)", "rev-vdW-DF2": 0.3, "r²SCAN+rVV10": 0.31, "optB88-vdW": 0.14, "RPBE": 0.45}, {"member": "RhAl(110)", "rev-vdW-DF2": -0.02, "r²SCAN+rVV10": -0.21, "optB88-vdW": -0.01, "RPBE": 0.08}, {"member": "η₂-CuAl(001)", "rev-vdW-DF2": 0.43, "r²SCAN+rVV10": 0.34, "optB88-vdW": 0.37, "RPBE": 0.51}], "agreement": {"margin": 0.05, "all methods but RPBE": {"on_each_member's_sign": {"agree": 6, "disagree": 1, "too_close_to_tell": 3}, "on_each_pair's_order": {"agree": 38, "disagree": 1, "too_close_to_tell": 6}}, "all methods": {"on_each_member's_sign": {"agree": 6, "disagree": 2, "too_close_to_tell": 2}, "on_each_pair's_order": {"agree": 37, "disagree": 2, "too_close_to_tell": 6}}, "r²SCAN+rVV10 against rev-vdW-DF2": {"on_each_member's_sign": {"agree": 6, "disagree": 1, "too_close_to_tell": 3}, "on_each_pair's_order": {"agree": 40, "disagree": 1, "too_close_to_tell": 4}, "mean_difference": -0.14, "mean_absolute_difference_as_percent_of_the_mean_size": 38.6, "mean_absolute_difference_in_changes_between_members_as_percent_of_their_mean_size": 15.5}, "optB88-vdW against rev-vdW-DF2": {"on_each_member's_sign": {"agree": 9, "disagree": 0, "too_close_to_tell": 1}, "on_each_pair's_order": {"agree": 40, "disagree": 0, "too_close_to_tell": 5}, "mean_difference": -0.016, "mean_absolute_difference_as_percent_of_the_mean_size": 12.0, "mean_absolute_difference_in_changes_between_members_as_percent_of_their_mean_size": 13.5}, "RPBE against rev-vdW-DF2": {"on_each_member's_sign": {"agree": 9, "disagree": 0, "too_close_to_tell": 1}, "on_each_pair's_order": {"agree": 41, "disagree": 1, "too_close_to_tell": 3}, "mean_difference": 0.06, "mean_absolute_difference_as_percent_of_the_mean_size": 21.7, "mean_absolute_difference_in_changes_between_members_as_percent_of_their_mean_size": 18.3}}}, {"quantity": "the barrier, as the rise from the reactants to the highest of them, the top and the products, in eV", "methods_and_checks": ["Plane-wave PAW DFT. rev-vdW-DF2 made the structures and vibrations, from starts that learned potentials proposed, and r²SCAN+rVV10, optB88-vdW and RPBE are single points on those structures. optB88-vdW is close kin to rev-vdW-DF2, so their agreement shows little, and RPBE has no dispersion, so it binds large fragments too weakly. A star marks what is adsorbed. Each fragment is alone in its cell on a clean face, where a film that grows is crowded and rough. Energies are electronic, with no zero-point energy unless they say so. Against 15 barriers of small molecules on Ru, Rh, Ir and NiAl, derived from measurements (three are those of functionals that match molecular beams, one of them RPBE), the mean absolute error was 0.41 eV (46% of the mean size) in rev-vdW-DF2, 0.50 (55%) in r²SCAN+rVV10, 0.35 (39%) in optB88-vdW and 0.16 (18%) in RPBE. On average rev-vdW-DF2 put the 7 from the gas 0.56 eV (77%) too low, the 5 splittings on the surface 0.29 eV (31%) too low and the 3 recombinations 0.28 eV (22%) too high. In rev-vdW-DF2, 29 differences between them of over 0.2 eV (0.87 on average) were 58% off, and 86% had the right sign. So rev-vdW-DF2 missed our pass mark (0.2 eV and 25%, with differences under 50% off and 85% right in sign). RPBE met it. Trends between faces are barely tested. No measured case had a halogen, a precursor or a large ligand, or was on Mo or a silicide."], "members": [{"member": "C54-TiSi₂(131)", "rev-vdW-DF2": 1.79, "r²SCAN+rVV10": 1.83, "optB88-vdW": 1.83, "RPBE": 1.88}, {"member": "CoSi₂(110)", "rev-vdW-DF2": 1.15, "r²SCAN+rVV10": 1.07, "optB88-vdW": 1.11, "RPBE": 1.23}, {"member": "CoSi₂(111)", "rev-vdW-DF2": 1.03, "r²SCAN+rVV10": 0.96, "optB88-vdW": 1.07, "RPBE": 1.09}, {"member": "IrAl(110)", "rev-vdW-DF2": 1.35, "r²SCAN+rVV10": 1.4, "optB88-vdW": 1.39, "RPBE": 1.42}, {"member": "Mo(110)", "rev-vdW-DF2": 0.26, "r²SCAN+rVV10": 0.23, "optB88-vdW": 0.3, "RPBE": 0.31}, {"member": "Mo(111)", "rev-vdW-DF2": 0.55, "r²SCAN+rVV10": 0.56, "optB88-vdW": 0.57, "RPBE": 0.58}, {"member": "Mo(321)", "rev-vdW-DF2": 0.76, "r²SCAN+rVV10": 0.75, "optB88-vdW": 0.89, "RPBE": 0.95}, {"member": "Ni₂Al₃(10-11)", "rev-vdW-DF2": 1.27, "r²SCAN+rVV10": 1.28, "optB88-vdW": 1.19, "RPBE": 1.28}, {"member": "RhAl(110)", "rev-vdW-DF2": 1.47, "r²SCAN+rVV10": 1.47, "optB88-vdW": 1.48, "RPBE": 1.6}, {"member": "η₂-CuAl(001)", "rev-vdW-DF2": 1.08, "r²SCAN+rVV10": 1.07, "optB88-vdW": 1.11, "RPBE": 1.35}], "agreement": {"margin": 0.05, "all methods but RPBE": {"on_each_member's_sign": {"agree": 10, "disagree": 0}, "on_each_pair's_order": {"agree": 42, "disagree": 0, "too_close_to_tell": 3}}, "all methods": {"on_each_member's_sign": {"agree": 10, "disagree": 0}, "on_each_pair's_order": {"agree": 40, "disagree": 2, "too_close_to_tell": 3}}, "r²SCAN+rVV10 against rev-vdW-DF2": {"on_each_member's_sign": {"agree": 10, "disagree": 0}, "on_each_pair's_order": {"agree": 43, "disagree": 0, "too_close_to_tell": 2}, "mean_difference": -0.009, "mean_absolute_difference_as_percent_of_the_mean_size": 2.9, "mean_absolute_difference_in_changes_between_members_as_percent_of_their_mean_size": 9.2}, "optB88-vdW against rev-vdW-DF2": {"on_each_member's_sign": {"agree": 10, "disagree": 0}, "on_each_pair's_order": {"agree": 42, "disagree": 0, "too_close_to_tell": 3}, "mean_difference": 0.023, "mean_absolute_difference_as_percent_of_the_mean_size": 4.4, "mean_absolute_difference_in_changes_between_members_as_percent_of_their_mean_size": 11.1}, "RPBE against rev-vdW-DF2": {"on_each_member's_sign": {"agree": 10, "disagree": 0}, "on_each_pair's_order": {"agree": 41, "disagree": 2, "too_close_to_tell": 2}, "mean_difference": 0.098, "mean_absolute_difference_as_percent_of_the_mean_size": 9.2, "mean_absolute_difference_in_changes_between_members_as_percent_of_their_mean_size": 16.5}}}]}